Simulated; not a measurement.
{"formula": "Pb(NH3)2Cl2", "space_group": "C2/m", "property": "refractive index and optical absorption", "method": {"name": "r²SCAN+rVV10 by independent particles, moved to HSE06's gap, without excitons, local fields, phonons or spin–orbit coupling", "program": "dft", "known_error": "In our tests on 54 crystals with direct gaps over 1.2 eV, it missed the refractive index measured below the gap by 3% on average, while Abbe numbers were about a quarter too high, and absorption near the edge was often only half the measured."}, "notes": ["Local fields would lower the index and the absorption most for light polarised perpendicular to its chains. If p, d or f levels of Pb form a band edge, spin–orbit coupling mixes them, which can brighten a weak or forbidden transition, though not one that parity forbids, and can shrink the spread between polarisations.", "The onsets share the error of HSE06's gap. In our tests on ten halides of Tl or Pb, HSE06 without spin–orbit coupling missed the measured gap by 0.3 eV on average, either way.", "In our tests on five halides of Tl or Pb, HSE06's gap with the coupling was 0.4 to 1.0 eV narrower than the measured one.", "Coordinates of k are in the reciprocal axes of the conventional cell.", "The remaining notes are on the crystal's structure and ground state.", "Without spin–orbit coupling, the gap in r²SCAN+rVV10 of a halide of Tl or Pb is typically about 10% too narrow.", "With spin–orbit coupling a gap in r²SCAN+rVV10 is usually too narrow, so it needn't be nearer the real one than the gap without."], "caution": "Some of these results are doubtful; see the notes after them.", "structure": {"cell": {"a": 13.128, "b": 4.3, "c": 5.931, "beta": 94.41}, "sites": [["Pb", "2a", 0, 0, 0], ["N", "4i", 0.1394, 0, 0.3478], ["H", "4i", 0.2101, 0, 0.288], ["H", "8j", 0.1345, 0.1886, 0.4501], ["Cl", "4i", 0.3888, 0, 0.2008]], "relaxed_in": "r²SCAN+rVV10", "starting_structure": "a calculated one from the Alexandria database"}, "values": {"refractive_index_at_long_wavelengths": 1.75, "electronic_permittivity": 3.07, "refractive_index_at_589_nm": 1.8, "refractive_index_at_589_nm_by_polarisation": {"at 45° from c": 1.73, "at 41° from a": 1.82, "along b": 1.84}, "birefringence_at_long_wavelengths": 0.098, "birefringence_at_589_nm": 0.11, "abbe_number": 25, "onset_of_direct_absorption_at_1_per_μm_eV": 4.58, "onset_above_band_gap_eV": 0.35, "onset_of_direct_absorption_at_10_per_μm_eV": 5.29, "direct_absorption_at_589_nm_per_μm": 0, "efficiency_of_an_ideal_solar_cell_0.5_μm_thick_by_direct_absorption_percent": 0.0}, "ground_state": {"method": "r²SCAN+rVV10", "program": "dft", "energy_above_hull_meV_per_atom": 9, "magnetic_order": "none"}, "notes_on_the_results": {"notes": ["Every transition is moved up by 0.69 eV, which makes the least direct gap 4.58 eV, as in HSE06. The band gap in HSE06 is 4.24 eV, and without phonons nothing is absorbed between the two.", "The transition across r²SCAN+rVV10's least direct gap, at the zone-boundary point k = (1, 0, −0.5), is weak: its Kane energy 2|p|²/m is 0.57 eV, as a mean over polarisations. The first transition at that point whose mean Kane energy is 1 eV or more lies 1.65 eV higher.", "Some polarisation reaches 1 per μm at 4.58 eV, and at 5.22 eV all of them do, a spread of 0.64 eV. The first polarisation lies at 29° from c and the last along b, 90° apart.", "Up to 12 eV, the mean ε₂, smoothed by 0.1 eV, has peaks of 5.1 at 6.6 eV, 4.7 at 7.0 eV and 4.1 at 7.8 eV.", "Spin–orbit coupling, which is left out, narrows the least direct gap by 0.43 eV, and may move the onsets by as much.", "The remaining notes are on the crystal's structure and ground state.", "The crystal's relaxation began in space group P-1 with 11 atoms in the primitive cell, and ended within 0.03 Å of the higher symmetry of space group C2/m.", "The crystal lies 9 meV per atom above another structure of this formula, one built by analogy with a form of MgN₂H₆Cl₂, in space group Imma."]}, "run_times": {"this_property": ["HSE06 single point with band energies (11 atoms, 40 k-points, bands at 6 k-points): 7 s on 16 vCPUs (AMD EPYC).", "r²SCAN+rVV10 single point with independent-particle optics (11 atoms, 112 k-points, 58 bands, k·p interpolation between the k-points): 44 s on 4 vCPUs (Intel Xeon).", "r²SCAN+rVV10 single point with independent-particle optics (11 atoms, 112 k-points, 1 k-point for the optics, 21 empty bands): 5 s on 16 vCPUs (AMD EPYC).", "Together these used 6.1 vCPU-minutes."]}}